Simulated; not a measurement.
{"formula": "AgHg2AlTe4", "space_group": "I-42m", "property": "point defect", "of": {"defect": "Hg on Ag's site"}, "method": {"name": "r²SCAN+rVV10 supercell at one k-point, searched from several starting structures in PBEsol, corrected for its size, and set against HSE06's band edges", "program": "VASP 6.6.1, with our DFT code for the band edges and the permittivity, and pydefect 0.10.1 for the correction", "known_error": "This sort of defect wasn't checked systematically, but donors' levels deeper than 0.1 eV were 0.4 eV from measured ones on average, and anion vacancies' 0.6 eV; formation energies were 0.5 eV off for Schottky and Frenkel pairs, nearly all in halides, and a like calculation of neutral oxygen vacancies was 0.8 eV off."}, "notes": ["Charges from +1 to −1 were calculated, in a supercell of 48 atoms whose images lie 11.9 Å apart. There, at one mean-value k-point, away from Γ, VASP relaxed eleven defect structures with PBEsol, and then, with r²SCAN+rVV10, the best at each charge that the defect held. A relaxation stops, often at its first step in the second functional, once it is predicted to gain under 4 meV more in the first or 8 meV in the second, and that gain is counted. One that runs out of steps may have up to 50 meV left. The size correction (after Kumagai and Oba) uses a static permittivity of 14.5 to 18.3 by axis.", "Only the nearest neighbours are listed, so longer bonds may be left out.", "The remaining notes are on the crystal's structure and ground state.", "The ground state's two gaps alone don't show whether spin–orbit coupling has inverted the bands.", "r²SCAN+rVV10 puts Cu's and Ag's filled d levels too high, so such a compound's gap is typically 0.6 to 1.1 eV too narrow, and can close.", "With spin–orbit coupling a gap in r²SCAN+rVV10 is usually too narrow, unless the bands are inverted, so it needn't be nearer the real one than the gap without."], "values": {"host_band_gap_eV": 0.97, "stable_charges": [1, 0], "transition_levels": [{"charges": "+1/0", "above_valence_band_eV": 0.96, "below_conduction_band_eV": 0.0, "kind": "shallow donor"}], "formation_energy_with_fermi_level_at_valence_band_top_eV": {"+1": -0.49, "0": 0.48, "-1": 2.13}, "formation_energy_with_fermi_level_in_mid_gap_eV": 0.0, "growth_for_these_energies": {"favours_the_defect": "most", "chemical_potentials_from_elements_at_0_K_eV": {"Hg": -0.01, "Ag": -0.01}, "in_equilibrium_with": ["solid AgAlTe₂ from the Materials Project", "solid Ag₃Hg from the Materials Project", "solid HgAl₂Te₄ from the Materials Project"]}, "opposite_growth": {"chemical_potentials_from_elements_at_0_K_eV": {"Hg": -0.32, "Ag": -0.12}, "in_equilibrium_with": ["elemental Te", "solid HgTe from the Materials Project", "solid Ag₂Te from the Materials Project"], "adds_to_formation_energy_eV": 0.19}}, "structure": {"cell": {"a": 6.433, "c": 12.531}, "sites": [["Ag", "2a", 0, 0, 0], ["Hg", "4d", 0, 0.5, 0.25], ["Al", "2b", 0, 0, 0.5], ["Te", "8i", 0.2401, 0.2401, 0.3834]], "relaxed_in": "r²SCAN+rVV10", "starting_structure": "a calculated one from the Alexandria database"}, "ground_state": {"method": "r²SCAN+rVV10", "program": "our DFT code", "energy_above_hull_meV_per_atom": 2, "magnetic_order": "none"}, "notes_on_the_results": {"notes": ["Aligned by the mean electrostatic potential, HSE06's valence-band top lies 0.25 eV below r²SCAN+rVV10's, and its conduction-band bottom 0.19 eV above r²SCAN+rVV10's, whose gap is 0.53 eV with the supercell's settings. These values leave out spin–orbit coupling, which narrows the ground state's gap by 0.21 eV. Unless it is said below, a deep level stays put while those edges move, so its depth changes by that edge's shift.", "The level (+1/0) is shallow: no deeper state of its electron was found by a search that began in PBEsol, and a hydrogen-like model with a calculated band mass of 0.084 free-electron masses binds it by under 0.01 eV. No negative state was found to be stable in the gap (though the crossing (+1/−1) lies only 0.34 eV inside the conduction band).", "At a charge of +1, it has 4 Te at 2.85 Å, where Ag had 4 Te at 2.78 Å.", "At a charge of −1 it or the atoms near it can rearrange, but the best such structure that was found misses being stable by 0.68 eV where it comes nearest: it has 1 Al at 2.74 Å, 2 Te at 3.12 to 3.17 Å and 2 Hg at 3.36 to 3.44 Å, where Ag had 4 Te at 2.78 Å (of which 2 Te are now 3.36 to 4.21 Å away), and lies 1.8 Å off the site, and one Te atom has moved 1.4 Å away from the defect's site.", "These energies put the crystal 2 meV per atom above its competing phases of other formulas, which is within the functional's error, so it is taken as level with them, which narrows the chemical potentials' range or fixes them.", "At a charge of −1 the extra electrons spread widely from each of the search's usual starting structures that settled in PBEsol, whose conduction band lies too low. So four distorted starting structures were relaxed again at a k-point where that band lies 0.42 eV higher. The lowest structure that kept those electrons localised was relaxed in r²SCAN+rVV10 at the usual k-point, and kept them there too.", "With the Fermi level less than 0.49 eV above the valence-band top its energy is below zero, so it would form until it had pushed the Fermi level back."]}, "run_times": {"this_property": ["Our DFT code, r²SCAN single point, 2 runs (8 atoms): 5 s (32 k-points) and 15 s (147 k-points) on 4 vCPUs (AMD EPYC).", "Our DFT code, r²SCAN single point with band energies, 3 runs (8 atoms): from 11 s (75 k-points, bands at 4 k-points) to 24 s (5×5×5 k-mesh, bands at 61 k-points) on 4 vCPUs (AMD EPYC), summing to 50 s.", "Our DFT code, HSE06 single point with band energies (8 atoms, 75 k-points, bands at 2 k-points): 68 s on 16 vCPUs (AMD EPYC).", "Our DFT code, HSE06 single point (8 atoms, 75 k-points): 53 s on 16 vCPUs (AMD EPYC).", "Our DFT code, r²SCAN DFPT Γ-point phonons, permittivity and Born charges with their ground state (8 atoms, 147 k-points, further k-points of its own for the field's response): 84 s on 16 vCPUs (AMD EPYC).", "pydefect, finite-size charge corrections, 11 runs: 2 to 4 s each on 4 vCPUs (AMD EPYC), summing to 26 s.", "Its runs, timed or not, include those on the perfect crystal, and any on an element, but not those behind its hull of competing phases."]}}